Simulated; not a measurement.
{"formula": "LaOF", "space_group": "R-3m", "property": "core-level shift in X-ray photoemission", "of": {"line": "La 3d", "reference": "fcc lanthanum, in space group 225"}, "method": {"name": "r²SCAN without spin–orbit coupling, with a core electron taken out of one atom in a supercell of 96 atoms, and the valence electrons relaxed (ΔSCF). Our own script subtracts the reference crystal's result", "program": "VASP 6.6.1, with our DFT code and pydefect 0.10.1 for a charged supercell's images", "known_error": "We have set no line of La against a measurement, and it may miss by more than other elements' did. In our tests on 16 lines of oxides with a gap, 11 shifts were 0.4 to 1.5 eV above the measured ones, by 1.1 on average, and the others, which were Ti's and those of the narrow-gap Bi₂O₂Se, were up to 0.8 below them."}, "notes": ["The hole leaves the supercell charged. The screening part includes a correction of +0.52 eV for its periodic images, with the electrons' permittivity of 3.2 to 3.5 that our DFT code gives in r²SCAN.", "Counted from the valence band's top, as the known error's measurements of such crystals are too, a shift tells as much of that top as of the atom's charge. Counted from the Fermi level, as most spectra are, the line would lie higher by up to that top's real distance from the conduction band. The top is r²SCAN's, whose error differs between kinds of state, so a small shift between two crystals with unlike tops may be the functional's.", "A real line of La is often split, since a hole can change the filling of the f shell or couple to it, and this gives only one energy for it. The shell needn't screen the hole here as it does in the reference, which can itself shift the line by 1 eV or more. In our tests, a second code's shift was 0.7 eV lower than VASP's for La in LaN, and 1.2 for Ce in CeO₂.", "A positive shift is a higher binding energy than the reference's. The initial-state part is from the level's depth in the ground state, and the screening part is positive where the hole is screened less well than in the reference. Satellites, vibrations and surfaces are left out.", "The level's depth is from the crystal's own cell, and the screening part from two runs of the supercell with the same settings, with the hole and without. There the hole's atom is a species of its own, and the others may have softer PAW files.", "The reference was calculated at its structure as relaxed in r²SCAN.", "The remaining notes are on the crystal's structure and ground state.", "The gap in r²SCAN is typically 20 to 30% too narrow, by our tests."], "structure": {"cell": {"a": 4.049, "c": 20.224}, "sites": [["La", "6c", 0, 0, 0.2419], ["O", "6c", 0, 0, 0.1228], ["F", "6c", 0, 0, 0.3706]], "relaxed_in": "r²SCAN", "starting_structure": "a calculated one from the Materials Project"}, "values": {"binding_energy_shift_eV": 0.75, "initial_state_part_eV": -3.56, "screening_part_eV": 4.31, "counted_from": "the valence band's top", "reference_counted_from": "the Fermi level"}, "ground_state": {"method": "r²SCAN", "program": "our DFT code", "energy_above_hull_meV_per_atom": 0, "magnetic_order": "none"}, "notes_on_the_results": {"notes": ["Only the shift is given, since we have no measured line of the reference to set a scale."]}, "run_times": {"this_property": ["Our DFT code, r²SCAN DFPT permittivity and Born charges with their ground state (6 atoms, 108 k-points, further k-points of its own for the field's response): 13 s on 4 vCPUs (AMD EPYC).", "pydefect, image-charge correction: 1 s on 4 vCPUs (Intel Xeon).", "Its runs, timed or not, include those on its reference."]}}